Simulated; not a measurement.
{"formula": "CaCrP2O7", "space_group": "P-1", "property": "infrared spectrum", "method": {"name": "r²SCAN+U (U = 1 eV on Cr), from the harmonic vibrations at Γ and the Born charges, with those charges from Berry phases, and with the electronic permittivity in HSE06", "program": "dft", "known_error": "In our tests of r²SCAN on 200 measured infrared and Raman lines of 41 crystals, half of the frequencies were within 1.6% and nine in ten within 7%, soft ones worst, but no intensity was compared with a measurement; none of those tests was on a magnet."}, "notes": ["In our tests HSE06's electronic permittivity was 5% below the measured one in MnO, and 7 to 25% below PBEsol+U's in four oxides.", "By symmetry, the optical modes are 33Ag, seen in Raman spectra alone; and 30Au, seen in infrared spectra alone.", "Only a few kinds of bond are examined in naming a mode's motion, so it may also stretch others.", "The lines are at their harmonic, transverse frequencies. Stability away from Γ wasn't calculated. Intensities are areas, averaged over directions and for a mole of the formula as it's written. A relative one has the largest as 100, and is null where symmetry forbids the line. Only the main shares of the kinetic energy are given.", "The remaining notes are on the crystal's structure and ground state.", "In our tests on oxides, the gap in r²SCAN with a U missed measured ones by 0.5 eV on average, and was about as often too wide as too narrow.", "r²SCAN+U can choose the wrong magnetic order, or give one to a crystal that really has none."], "caution": "Some of these results are doubtful; see the notes after them.", "values": {"infrared_active_lines": 30, "strongest_line_cm-1": 1080, "its_intensity_km_per_mol": 1303, "total_intensity_km_per_mol": 7625, "highest_polar_longitudinal_frequency_cm-1": 1229, "lines": [{"frequency_cm-1": 87, "symmetry": "Ag", "relative_intensity": null, "raman_active": true, "kinetic_energy": "O 51%, Cr 23%, P 18%", "motion": "turns P₂O₇ groups"}, {"frequency_cm-1": 91, "symmetry": "Ag", "relative_intensity": null, "raman_active": true, "kinetic_energy": "O 41%, Ca 22%, P 21%"}, {"frequency_cm-1": 107, "symmetry": "Ag", "relative_intensity": null, "raman_active": true, "kinetic_energy": "Ca 46%, O 41%"}, {"frequency_cm-1": 128, "symmetry": "Au", "relative_intensity": 7, "raman_active": false, "kinetic_energy": "O 33%, Ca 32%, Cr 28%"}, {"frequency_cm-1": 130, "symmetry": "Ag", "relative_intensity": null, "raman_active": true, "kinetic_energy": "Cr 36%, O 30%, Ca 20%"}, {"frequency_cm-1": 133, "symmetry": "Ag", "relative_intensity": null, "raman_active": true, "kinetic_energy": "Cr 55%, O 29%"}, {"frequency_cm-1": 137, "symmetry": "Au", "relative_intensity": 4, "raman_active": false, "kinetic_energy": "O 55%, Ca 27%"}, {"frequency_cm-1": 149, "symmetry": "Ag", "relative_intensity": null, "raman_active": true, "kinetic_energy": "O 76%"}, {"frequency_cm-1": 163, "symmetry": "Au", "relative_intensity": 2, "raman_active": false, "kinetic_energy": "Cr 43%, Ca 28%, O 21%"}, {"frequency_cm-1": 163, "symmetry": "Ag", "relative_intensity": null, "raman_active": true, "kinetic_energy": "O 32%, Cr 30%, Ca 21%"}, {"frequency_cm-1": 169, "symmetry": "Au", "relative_intensity": 8, "raman_active": false, "kinetic_energy": "O 60%, Ca 23%"}, {"frequency_cm-1": 173, "symmetry": "Ag", "relative_intensity": null, "raman_active": true, "kinetic_energy": "O 65%, Ca 22%"}, {"frequency_cm-1": 182, "symmetry": "Au", "relative_intensity": 2, "raman_active": false, "kinetic_energy": "O 65%"}, {"frequency_cm-1": 192, "symmetry": "Ag", "relative_intensity": null, "raman_active": true, "kinetic_energy": "O 66%, P 17%"}, {"frequency_cm-1": 192, "symmetry": "Au", "relative_intensity": 2, "raman_active": false, "kinetic_energy": "O 65%, P 18%, Cr 17%"}, {"frequency_cm-1": 203, "symmetry": "Au", "relative_intensity": 3, "raman_active": false, "kinetic_energy": "O 80%", "motion": "bends P₂O₇ groups"}, {"frequency_cm-1": 207, "symmetry": "Au", "relative_intensity": 5, "raman_active": false, "kinetic_energy": "O 81%", "motion": "turns P₂O₇ groups"}, {"frequency_cm-1": 212, "symmetry": "Ag", "relative_intensity": null, "raman_active": true, "kinetic_energy": "O 71%"}, {"frequency_cm-1": 229, "symmetry": "Ag", "relative_intensity": null, "raman_active": true, "kinetic_energy": "O 68%, Ca 17%"}, {"frequency_cm-1": 249, "symmetry": "Au", "relative_intensity": 13, "raman_active": false, "kinetic_energy": "Ca 51%, O 39%"}, {"frequency_cm-1": 260, "symmetry": "Ag", "relative_intensity": null, "raman_active": true, "kinetic_energy": "O 46%, Ca 45%"}, {"frequency_cm-1": 291, "symmetry": "Au", "relative_intensity": 12, "raman_active": false, "kinetic_energy": "O 45%, Ca 35%"}, {"frequency_cm-1": 296, "symmetry": "Ag", "relative_intensity": null, "raman_active": true, "kinetic_energy": "O 44%, Ca 36%"}, {"frequency_cm-1": 313, "symmetry": "Ag", "relative_intensity": null, "raman_active": true, "kinetic_energy": "O 54%, Cr 33%", "motion": "stretches Cr–O"}, {"frequency_cm-1": 316, "symmetry": "Au", "relative_intensity": 20, "raman_active": false, "kinetic_energy": "O 49%, Cr 34%"}, {"frequency_cm-1": 346, "symmetry": "Ag", "relative_intensity": null, "raman_active": true, "kinetic_energy": "O 79%", "motion": "bends P₂O₇ groups"}, {"frequency_cm-1": 350, "symmetry": "Au", "relative_intensity": 3, "raman_active": false, "kinetic_energy": "O 83%", "motion": "bends P₂O₇ groups"}, {"frequency_cm-1": 358, "symmetry": "Au", "relative_intensity": 4, "raman_active": false, "kinetic_energy": "O 73%", "motion": "bends P₂O₇ groups"}, {"frequency_cm-1": 372, "symmetry": "Ag", "relative_intensity": null, "raman_active": true, "kinetic_energy": "O 75%", "motion": "bends P₂O₇ groups"}, {"frequency_cm-1": 379, "symmetry": "Ag", "relative_intensity": null, "raman_active": true, "kinetic_energy": "O 86%", "motion": "bends P₂O₇ groups"}, {"frequency_cm-1": 390, "symmetry": "Au", "relative_intensity": 8, "raman_active": false, "kinetic_energy": "O 77%, Cr 15%", "motion": "bends P₂O₇ groups"}, {"frequency_cm-1": 393, "symmetry": "Ag", "relative_intensity": null, "raman_active": true, "kinetic_energy": "O 61%, Cr 26%", "motion": "stretches Cr–O"}, {"frequency_cm-1": 393, "symmetry": "Au", "relative_intensity": 10, "raman_active": false, "kinetic_energy": "O 67%, Cr 17%, P 16%", "motion": "bends P₂O₇ groups"}, {"frequency_cm-1": 420, "symmetry": "Au", "relative_intensity": 3, "raman_active": false, "kinetic_energy": "O 94%", "motion": "bends P₂O₇ groups"}, {"frequency_cm-1": 423, "symmetry": "Ag", "relative_intensity": null, "raman_active": true, "kinetic_energy": "O 96%", "motion": "bends P₂O₇ groups"}, {"frequency_cm-1": 487, "symmetry": "Ag", "relative_intensity": null, "raman_active": true, "kinetic_energy": "O 82%", "motion": "bends P₂O₇ groups"}, {"frequency_cm-1": 490, "symmetry": "Au", "relative_intensity": 7, "raman_active": false, "kinetic_energy": "O 84%, P 16%", "motion": "bends P₂O₇ groups"}, {"frequency_cm-1": 515, "symmetry": "Ag", "relative_intensity": null, "raman_active": true, "kinetic_energy": "O 71%, P 26%", "motion": "bends P₂O₇ groups"}, {"frequency_cm-1": 522, "symmetry": "Au", "relative_intensity": 44, "raman_active": false, "kinetic_energy": "O 64%, P 33%", "motion": "bends P₂O₇ groups"}, {"frequency_cm-1": 543, "symmetry": "Au", "relative_intensity": 7, "raman_active": false, "kinetic_energy": "O 74%, P 23%", "motion": "bends P₂O₇ groups"}, {"frequency_cm-1": 548, "symmetry": "Ag", "relative_intensity": null, "raman_active": true, "kinetic_energy": "O 79%, P 20%", "motion": "bends P₂O₇ groups"}, {"frequency_cm-1": 558, "symmetry": "Ag", "relative_intensity": null, "raman_active": true, "kinetic_energy": "O 70%, P 29%", "motion": "bends P₂O₇ groups"}, {"frequency_cm-1": 560, "symmetry": "Au", "relative_intensity": 9, "raman_active": false, "kinetic_energy": "O 75%, P 23%", "motion": "bends P₂O₇ groups"}, {"frequency_cm-1": 570, "symmetry": "Au", "relative_intensity": 5, "raman_active": false, "kinetic_energy": "O 82%, P 17%", "motion": "bends P₂O₇ groups"}, {"frequency_cm-1": 592, "symmetry": "Ag", "relative_intensity": null, "raman_active": true, "kinetic_energy": "O 75%, P 23%", "motion": "bends P₂O₇ groups"}, {"frequency_cm-1": 604, "symmetry": "Au", "relative_intensity": 7, "raman_active": false, "kinetic_energy": "O 73%, P 26%", "motion": "bends P₂O₇ groups"}, {"frequency_cm-1": 607, "symmetry": "Ag", "relative_intensity": null, "raman_active": true, "kinetic_energy": "O 74%, P 24%", "motion": "bends P₂O₇ groups"}, {"frequency_cm-1": 728, "symmetry": "Au", "relative_intensity": 11, "raman_active": false, "kinetic_energy": "P 53%, O 47%", "motion": "stretches P–O symmetrically"}, {"frequency_cm-1": 753, "symmetry": "Ag", "relative_intensity": null, "raman_active": true, "kinetic_energy": "O 53%, P 47%", "motion": "stretches P–O symmetrically"}, {"frequency_cm-1": 934, "symmetry": "Ag", "relative_intensity": null, "raman_active": true, "kinetic_energy": "O 81%, P 19%", "motion": "stretches P–O"}, {"frequency_cm-1": 951, "symmetry": "Au", "relative_intensity": 73, "raman_active": false, "kinetic_energy": "O 81%, P 19%", "motion": "stretches P–O"}, {"frequency_cm-1": 1019, "symmetry": "Ag", "relative_intensity": null, "raman_active": true, "kinetic_energy": "O 96%", "motion": "stretches P–O antisymmetrically"}, {"frequency_cm-1": 1021, "symmetry": "Au", "relative_intensity": 20, "raman_active": false, "kinetic_energy": "O 93%", "motion": "stretches P–O"}, {"frequency_cm-1": 1031, "symmetry": "Au", "relative_intensity": 14, "raman_active": false, "kinetic_energy": "O 77%, P 23%", "motion": "stretches P–O"}, {"frequency_cm-1": 1048, "symmetry": "Ag", "relative_intensity": null, "raman_active": true, "kinetic_energy": "O 68%, P 32%", "motion": "stretches P–O"}, {"frequency_cm-1": 1054, "symmetry": "Au", "relative_intensity": 98, "raman_active": false, "kinetic_energy": "O 62%, P 38%", "motion": "stretches P–O antisymmetrically"}, {"frequency_cm-1": 1057, "symmetry": "Ag", "relative_intensity": null, "raman_active": true, "kinetic_energy": "O 61%, P 39%", "motion": "stretches P–O antisymmetrically"}, {"frequency_cm-1": 1080, "symmetry": "Au", "relative_intensity": 100, "raman_active": false, "kinetic_energy": "O 59%, P 41%", "motion": "stretches P–O antisymmetrically"}, {"frequency_cm-1": 1088, "symmetry": "Ag", "relative_intensity": null, "raman_active": true, "kinetic_energy": "O 64%, P 36%", "motion": "stretches P–O"}, {"frequency_cm-1": 1125, "symmetry": "Ag", "relative_intensity": null, "raman_active": true, "kinetic_energy": "O 56%, P 44%", "motion": "stretches P–O antisymmetrically"}, {"frequency_cm-1": 1142, "symmetry": "Au", "relative_intensity": 41, "raman_active": false, "kinetic_energy": "O 57%, P 43%", "motion": "stretches P–O antisymmetrically"}, {"frequency_cm-1": 1161, "symmetry": "Au", "relative_intensity": 41, "raman_active": false, "kinetic_energy": "O 58%, P 42%", "motion": "stretches P–O antisymmetrically"}, {"frequency_cm-1": 1173, "symmetry": "Ag", "relative_intensity": null, "raman_active": true, "kinetic_energy": "O 58%, P 41%", "motion": "stretches P–O antisymmetrically"}]}, "structure": {"cell": {"a": 6.398, "b": 6.45, "c": 7.052, "alpha": 67.43, "beta": 84.96, "gamma": 82.29}, "sites": [["Ca", "2i", 0.151, 0.226, 0.353], ["Cr", "2i", 0.333, 0.3988, 0.7388], ["P", "2i", 0.1611, 0.7359, 0.2377], ["P", "2i", 0.3638, 0.8656, 0.8227], ["O", "2i", 0.0136, 0.4004, 0.7714], ["O", "2i", 0.0908, 0.8848, 0.3562], ["O", "2i", 0.2211, 0.8999, 0.0118], ["O", "2i", 0.2524, 0.7138, 0.7544], ["O", "2i", 0.3516, 0.5625, 0.3227], ["O", "2i", 0.357, 0.109, 0.6641], ["O", "2i", 0.4169, 0.2329, 0.1031]], "relaxed_in": "r²SCAN+U (U = 1 eV on Cr)", "starting_structure": "a calculated one from the Materials Project"}, "ground_state": {"method": "r²SCAN+U", "program": "dft", "energy_above_hull_meV_per_atom": 26, "magnetic_order": "ferromagnetic", "kind_of_order_is_decided_in_this_method": false}, "notes_on_the_results": {"notes": ["The second strongest line, at 1054 cm⁻¹, is 98% as strong as the strongest, so a small error could make them change places.", "The Born charges, as means over directions and each element's atoms, are 2.52 for Ca, 2.29 for Cr, 3.60 for P and −1.71 for O. A line's dipole needn't follow from the mean Born charges, since their principal values run from 1.79 to 2.61 for Cr and from −3.25 to −0.97 for O.", "The remaining notes are on the crystal's structure and ground state.", "Another structure of this formula, a measured one (COD 1534853) in space group P-1 too but with its atoms arranged differently, lies 10 meV per atom below the crystal.", "The magnetic order is undecided, since the lowest states are too close to rank with confidence."]}, "run_times": {"this_property": ["r²SCAN+U finite-difference Γ-point phonons with their ground state (22 atoms, 72 k-points, spin-polarised): 38 min on 16 vCPUs (AMD EPYC).", "r²SCAN+U single point with Berry-phase polarisation, 67 runs (22 atoms, 100 k-points, spin-polarised): 90 s to 2.5 min each on 16 vCPUs (AMD EPYC), summing to 2.1 h.", "HSE06 single point (22 atoms, 3×3×3 k-mesh, spin-polarised): 3.5 min on 16 vCPUs (AMD EPYC).", "HSE06 DFPT permittivity and Born charges with their ground state (22 atoms, 3×3×3 k-mesh, spin-polarised): 16 min on 32 vCPUs (AMD EPYC).", "Together these used 53 vCPU-hours."]}}